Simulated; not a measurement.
{"formula": "InGaS3", "space_group": "Cmc2_1", "property": "spin–orbit splittings at the band edges", "method": {"name": "r²SCAN with spin–orbit coupling", "program": "dft", "known_error": "In our tests on 11 semiconductors with no atom heavier than tellurium, r²SCAN's split-off energies were typically 5% under the measured ones (in Carrier and Wei, arXiv:cond-mat/0403409), while its gaps are usually too narrow, and its spin splittings have had only one test against measurement (Sakano et al., arXiv:1205.3005)."}, "notes": ["The bands, and so the gap, were made self-consistent with spin–orbit coupling, with no atom moved.", "Coordinates of k are in the reciprocal axes of the conventional cell.", "The remaining notes are on the crystal's structure and ground state.", "The gap in r²SCAN+rVV10 is typically 20 to 30% too narrow, by our tests."], "structure": {"cell": {"a": 3.763, "b": 19.235, "c": 6.158}, "sites": [["In", "4a", 0, 0.1667, 0], ["Ga", "4a", 0, 0.3855, 0.0555], ["S", "4a", 0, 0.0646, 0.7064], ["S", "4a", 0, 0.2797, 0.2403], ["S", "4a", 0, 0.3969, 0.6948]], "relaxed_in": "r²SCAN+rVV10", "starting_structure": "a calculated one from the Materials Project"}, "values": {"r²SCAN_gap_without_the_coupling_eV": 2.28, "r²SCAN_gap_with_the_coupling_eV": 2.27, "valence_top_at": "near k = (0.15, 0.44, 0)", "conduction_bottom_at": "Γ", "valence_spin_splitting_meV": 12, "conduction_spin_splitting_meV": 0, "conduction_spin_splitting_coefficient_α_eV_Å": "under 0.05"}, "measured": ["Measured on InGaS3 (P61): band gap 2.73 eV (imaging spectroscopic ellipsometry)."], "ground_state": {"method": "r²SCAN+rVV10", "program": "dft", "energy_above_hull_meV_per_atom": 0, "magnetic_order": "none"}, "notes_on_the_results": {"notes": ["Without the coupling, neither edge is a threefold level that lies clear of the other bands, so no split-off energy is given.", "Spins at the valence edge: the band's two branches lie 12 meV apart. The edge is a valley away from the k-points at which time reversal makes them meet, so it has no Rashba coefficient.", "Spins at the conduction edge: the band's two branches lie within 1 meV of each other. Near Γ they have no splitting that is linear in k, or one with a coefficient under 0.05 eV Å."]}, "run_times": {"this_property": ["r²SCAN single point, 2 runs (10 atoms): 7 s (40 k-points) and 12 s (200 k-points) on 4 vCPUs (AMD EPYC).", "r²SCAN single point with band energies, 2 runs (10 atoms, 40 k-points): 9 s (bands at 14 k-points) and 18 s (bands at 63 k-points) on 4 vCPUs (AMD EPYC).", "r²SCAN+SOC single point with band energies (10 atoms, 40 k-points, with a search for the band edges): 3.0 min on 16 vCPUs (Intel Xeon).", "Together these used 52 vCPU-minutes."]}}